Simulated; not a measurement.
{"formula": "Y12Cu6Sn", "space_group": "Im-3", "property": "Bader charges", "method": {"name": "r²SCAN, with Bader's analysis of the density", "program": "our DFT code", "known_error": "In our tests on over 100 crystals, our DFT code's and VASP's mean charges of an element differed by 0.01 e in the median, and by about 0.3 e at most, in perchlorates, where our DFT code's match a calculation with all the electrons."}, "notes": ["A Bader charge is not an oxidation state: in a salt it's usually smaller, and in an alloy it also counts how the atoms share the space.", "Our own script averages the atoms' charges, and gives any maximum of the density on a bond between two like atoms of a non-metal or metalloid to those atoms.", "Electrons between the atoms, as in an electride, count as an atom's unless the density has a maximum there.", "The values leave out spin–orbit coupling."], "structure": {"cell": {"a": 9.891}, "sites": [["Y", "24g", 0, 0.1882, 0.3015], ["Cu", "12e", 0.1221, 0, 0.5], ["Sn", "2a", 0, 0, 0]], "relaxed_in": "r²SCAN", "starting_structure": "a calculated one from the Alexandria database"}, "values": {"mean_charges_e": {"Y": 1.26, "Cu": -1.9, "Sn": -2.49}, "mean_basin_volumes_Å3": {"Y": 21.0, "Cu": 28.1, "Sn": 49.9}, "electrons_outside_the_atoms_per_formula_unit": 1.18}, "ground_state": {"method": "r²SCAN", "program": "our DFT code", "energy_above_hull_meV_per_atom": 13, "magnetic_order": "none"}, "notes_on_the_results": {"notes": ["The density has maxima away from the nuclei, whose 1.18 electrons per formula unit belong to no atom.", "The basins leave out 3% of the cell, where the density is under 0.001 electrons per bohr³ or belongs to no atom."]}, "run_times": {"this_property": ["Our DFT code, r²SCAN single point with Bader charges (19 atoms, 6×6×6 k-mesh): 20 s on 16 vCPUs (Intel Xeon)."]}}